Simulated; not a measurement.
{"material": "amorphous Ti₆₁Ta₂₈Nb₆Ba₅ oxide", "family": "optical oxide films and glasses", "design": {"base": "Ti", "second": "Ta", "second_percent": 28, "third": "Ba", "third_percent": 5, "fourth": "Nb", "fourth_percent": 6}, "nominal_atomic_percent": {"Ba": 1.6, "Nb": 1.92, "O": 67.95, "Ta": 8.97, "Ti": 19.55}, "method": "One cell of this glass, which learned potentials quenched from the melt and DFT then relaxed. One cell's values scatter about the glass's. Springs kept the hot anions from pairing. So fast a quench leaves more disorder than a real glass has, and the composition may really crystallise or unmix. VASP then calculated the cells in r²SCAN+rVV10 at one k-point, without spin. A cell counts as relaxed if no force is over 0.15 eV/Å. A learned potential proposes how the ions follow a strain or a field, and directions in which it slides are pinned. That can leave one cell's modulus a fifth too high. The moduli are Voigt's averages, an upper bound. Neighbours are counted within 1.32 times the cation's usual distance to its three nearest anions, and their means are over the cations. The mean bond length averages each kind of bond's median. The formation energy is from the elements' crystals and molecules, whose runs had their own cutoff and k-meshes, with no correction. The electrons' responses are plain r²SCAN's. The spectrum is of independent electrons on a finer mesh, with the empty bands raised by HSE06's shift. Tauc's line is fitted where α is 30,000 to 200,000 per cm, and no gap is given where it ends well below the cells' lowest transitions. The index is at 633 nm, from ε∞ in a finite field, with that spectrum's dispersion.", "check_against_measurements": {"summary": "Against measurements on dense films and bulk glasses of oxides and oxynitrides, this method's mean error, and its root-mean-square error in a change, were: density 1% low and 5% (45 cases); Young's modulus 18% low and 21% (29 cases); index 1% high and 3% (34 cases); dielectric constant κ 3% low and 37% (76 cases); Tauc gap 13% low and 23% (31 cases, and 1 with no value). Over amorphous materials of all sorts, they were 1% high and 2% for 50 bond lengths, and 1% high and 13% for 53 coordination numbers. No formation energy or thermal conductivity was compared.", "properties": {"density": {"bar": "met", "least_change_taken_as_resolved": "12%"}, "Young's modulus": {"bar": "missed, with an error in a change of 21% (23% among films), against a bar of 11% and 64% for predicting no change", "least_change_taken_as_resolved": "26%"}, "refractive index": {"bar": "missed, with an error in a change of 4.1% among films, against a bar of 3.5% and 19% for predicting no change", "least_change_taken_as_resolved": "7%"}, "dielectric constant κ": {"bar": "missed, with an error in a change of 37% (45% among films), against a bar of 15% and 90% for predicting no change", "least_change_taken_as_resolved": "57%"}, "Tauc gap": {"bar": "missed, with an error in a change of 23%, against a bar of 9% and 39% for predicting no change", "least_change_taken_as_resolved": "26%"}, "mean bond length": {"bar": "missed, with an error in a change of 2.7% among films, against a bar of 2% and 22% for predicting no change", "least_change_taken_as_resolved": "4%"}, "mean coordination number": {"bar": "missed, with an error in a change of 13% (15% among films), against a bar of 10% and 69% for predicting no change", "least_change_taken_as_resolved": "17%"}}}, "atoms_in_the_cell": {"Ba": 2, "Nb": 2, "O": 67, "Ta": 8, "Ti": 20}, "density_g_per_cm3": 5.335, "youngs_modulus_gpa": 111.284, "mean_coordination": 6.094, "mean_bond_length_angstrom": 2.058, "formation_energy_ev_per_atom": -3.202, "static_dielectric_constant": 24.021, "refractive_index": 2.297, "tauc_gap_ev": 4.217, "bulk_modulus_gpa": 90.819, "shear_modulus_gpa": 42.941, "electronic_dielectric_constant": 4.995, "hse06_gap_between_levels_at_gamma_ev": 4.251, "failures": [], "structure_from_the_learned_potential": {"cubic_cell_side_angstrom": 10.721, "positions_angstrom": {"Ba": [[0.521, 5.122, 6.241], [5.433, 7.538, 9.434]], "Nb": [[10.551, 3.146, 9.46], [4.874, 0.429, 10.129]], "O": [[0.458, 1.146, 8.503], [4.729, 4.243, 2.665], [9.628, 5.062, 8.867], [2.307, 9.11, 7.804], [2.894, 2.613, 2.145], [5.47, 7.779, 3.945], [7.202, 9.158, 6.98], [7.029, 10.215, 9.778], [9.341, 9.163, 1.907], [7.397, 2.736, 3.405], [9.296, 4.854, 3.883], [7.085, 6.371, 2.237], [9.798, 10.433, 10.593], [3.124, 0.845, 9.814], [1.158, 2.47, 6.243], [1.371, 9.611, 10.028], [2.892, 9.606, 5.334], [0.123, 7.973, 7.417], [8.614, 4.876, 6.345], [6.21, 3.484, 0.583], [5.781, 1.609, 8.88], [1.79, 6.218, 8.355], [8.799, 2.647, 10.181], [4.76, 1.371, 1.132], [10.317, 7.584, 10.082], [2.009, 0.232, 1.717], [7.676, 0.32, 4.187], [1.782, 7.412, 5.268], [8.48, 0.731, 7.351], [1.552, 3.788, 8.844], [3.068, 4.88, 0.955], [2.22, 1.136, 4.212], [1.124, 8.315, 1.63], [4.973, 10.405, 3.133], [10.474, 0.536, 2.569], [5.658, 0.348, 6.235], [9.85, 2.979, 7.69], [6.854, 6.648, 7.074], [0.219, 10.442, 6.083], [6.407, 5.287, 4.642], [4.266, 5.304, 8.809], [6.984, 8.825, 1.644], [2.45, 7.015, 10.503], [4.736, 8.219, 6.205], [3.493, 6.208, 3.589], [8.084, 7.838, 4.473], [0.15, 4.726, 0.186], [6.92, 2.733, 5.848], [9.572, 2.095, 4.946], [7.754, 6.45, 9.691], [8.52, 4.702, 1.124], [2.731, 4.015, 4.814], [4.85, 9.914, 8.456], [3.853, 3.264, 9.97], [0.907, 3.603, 3.027], [9.655, 6.644, 1.826], [6.704, 4.135, 8.358], [9.646, 2.8, 2.108], [1.32, 5.861, 2.555], [7.797, 1.015, 1.509], [4.712, 9.538, 0.452], [4.521, 1.918, 4.311], [2.984, 0.763, 7.096], [4.175, 3.127, 6.951], [0.705, 2.14, 0.227], [4.647, 7.062, 1.49], [3.225, 8.612, 2.871]], "Ta": [[8.157, 10.159, 0.632], [5.495, 5.941, 3.088], [2.924, 2.315, 5.672], [3.466, 0.818, 2.832], [10.168, 1.416, 6.615], [1.148, 7.875, 9.069], [9.356, 6.005, 10.597], [2.669, 5.057, 9.743]], "Ti": [[6.338, 1.541, 4.689], [0.822, 2.005, 1.973], [1.915, 0.167, 8.675], [0.419, 9.862, 1.181], [2.613, 4.48, 3.012], [7.793, 4.117, 4.884], [5.043, 3.426, 8.464], [10.196, 4.758, 2.375], [7.895, 5.364, 7.969], [4.475, 3.302, 1.004], [2.52, 7.107, 1.773], [8.888, 1.37, 3.367], [6.686, 7.867, 5.786], [5.114, 8.826, 2.124], [4.203, 10.036, 6.723], [3.491, 7.957, 4.638], [8.332, 7.697, 2.681], [1.216, 8.905, 6.228], [7.944, 2.975, 0.989], [6.918, 0.024, 7.781]]}}, "structure_relaxed_by_dft": {"cubic_cell_side_angstrom": 10.701, "positions_angstrom": {"Ba": [[0.52, 5.142, 6.234], [5.441, 7.527, 9.426]], "Nb": [[10.531, 3.138, 9.443], [4.867, 0.439, 10.128]], "O": [[0.439, 1.172, 8.484], [4.715, 4.224, 2.668], [9.631, 5.072, 8.841], [2.287, 9.107, 7.771], [2.883, 2.603, 2.133], [5.47, 7.759, 3.959], [7.165, 9.137, 6.99], [7.005, 10.212, 9.758], [9.342, 9.14, 1.896], [7.36, 2.713, 3.371], [9.265, 4.85, 3.858], [7.082, 6.361, 2.238], [9.793, 10.442, 10.581], [3.111, 0.849, 9.81], [1.134, 2.478, 6.224], [1.378, 9.597, 10.005], [2.881, 9.594, 5.315], [0.122, 7.959, 7.397], [8.6, 4.853, 6.319], [6.184, 3.478, 0.55], [5.77, 1.6, 8.858], [1.837, 6.217, 8.314], [8.79, 2.642, 10.177], [4.752, 1.373, 1.149], [10.318, 7.586, 10.071], [1.997, 0.215, 1.722], [7.668, 0.301, 4.19], [1.752, 7.41, 5.226], [8.452, 0.737, 7.332], [1.548, 3.781, 8.818], [3.065, 4.87, 0.946], [2.187, 1.147, 4.195], [1.154, 8.294, 1.612], [4.996, 10.395, 3.141], [10.44, 0.539, 2.589], [5.614, 0.338, 6.23], [9.798, 2.995, 7.676], [6.826, 6.616, 7.053], [0.186, 10.44, 6.046], [6.412, 5.236, 4.635], [4.305, 5.292, 8.788], [6.991, 8.809, 1.665], [2.464, 7.001, 10.471], [4.712, 8.198, 6.203], [3.499, 6.193, 3.598], [8.09, 7.799, 4.482], [0.152, 4.712, 0.19], [6.884, 2.698, 5.827], [9.492, 2.156, 4.949], [7.749, 6.451, 9.659], [8.5, 4.699, 1.109], [2.724, 4.009, 4.818], [4.803, 9.898, 8.466], [3.836, 3.249, 9.934], [0.905, 3.589, 3.038], [9.658, 6.632, 1.818], [6.745, 4.088, 8.328], [9.629, 2.799, 2.102], [1.329, 5.849, 2.561], [7.78, 1.014, 1.5], [4.72, 9.522, 0.467], [4.489, 1.91, 4.297], [2.948, 0.768, 7.069], [4.179, 3.116, 6.939], [0.708, 2.121, 0.226], [4.646, 7.042, 1.503], [3.245, 8.602, 2.87]], "Ta": [[8.143, 10.138, 0.628], [5.494, 5.92, 3.104], [2.91, 2.288, 5.662], [3.463, 0.806, 2.823], [10.142, 1.444, 6.599], [1.168, 7.869, 9.045], [9.346, 6.007, 10.572], [2.683, 5.047, 9.704]], "Ti": [[6.307, 1.511, 4.663], [0.816, 2.004, 1.974], [1.903, 0.184, 8.662], [0.415, 9.839, 1.179], [2.614, 4.465, 3.033], [7.801, 4.061, 4.871], [5.055, 3.424, 8.439], [10.189, 4.747, 2.366], [7.898, 5.345, 7.941], [4.444, 3.313, 0.999], [2.528, 7.082, 1.769], [8.87, 1.362, 3.369], [6.683, 7.851, 5.783], [5.124, 8.812, 2.134], [4.175, 9.987, 6.728], [3.476, 7.946, 4.635], [8.337, 7.669, 2.686], [1.179, 8.898, 6.189], [7.917, 2.98, 1.0], [6.895, 0.043, 7.777]]}}, "run_times": ["melt and quench on the learned potential PET-MAD-S 1.6 (with VASP's single points, to correct its pressure), 6 runs (96 to 101 atoms): 7,878 to 14,423 s each on 4 vCPUs (AMD EPYC).", "r²SCAN+rVV10 relaxation in VASP, 6 runs (96 to 101 atoms): 752 to 3,293 s each on 16 vCPUs (AMD EPYC, Intel Xeon).", "r²SCAN response to a field in VASP, 4 runs (96 to 101 atoms): 1,645 to 3,987 s each on 16 vCPUs (AMD EPYC, Intel Xeon).", "r²SCAN+rVV10 force constants in VASP, 4 runs (96 to 101 atoms): 607 to 1,982 s each on 16 vCPUs (AMD EPYC, Intel Xeon).", "r²SCAN+rVV10 elastic constants in VASP, 6 runs (96 to 101 atoms): 1,092 to 4,183 s each on 16 vCPUs (AMD EPYC, Intel Xeon).", "HSE06 levels in VASP, 4 runs (96 to 101 atoms): 340 to 392 s each on 16 vCPUs (AMD EPYC, Intel Xeon).", "r²SCAN optical spectrum in VASP, 4 runs (96 to 101 atoms): 972 to 1,269 s each on 16 vCPUs (AMD EPYC)."]}